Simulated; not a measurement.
{"formula": "TiPd9Sn2", "space_group": "P4/mmm", "property": "optical response and colour of a metal", "method": {"name": "r²SCAN", "program": "dft", "known_error": "In our tests on 21 metals, its reflectance near 633 nm missed the measured one by 4 percentage points in the median, but by 19 to 28 in copper, TiN and AuAl₂, and in an earlier test by 38 in VN."}, "notes": ["The spectrum is that of independent particles, without local fields or spin–orbit coupling. The free electrons' damping isn't calculated, but taken as 0.1 eV. The transitions between bands are smeared by 0.1 eV, and their lifetimes, which would smooth peaks and dips, are left out.", "A reflectance is a flat surface's at normal incidence, and the colour is that of its mirror reflection in daylight. They and ε are means over polarisations. The film is free-standing and has that mean ε, and the sunlight is AM1.5G. The sphere is far smaller than the wavelength, and a value for a range is a mean over photon energy.", "The lowest plasmon is taken as the first energy at which ε₁ rises through zero with an ε₂ under 2, or under 5 if that zero is sharp."], "values": {"unscreened_plasma_energy_of_free_electrons_eV": 2.66, "least_unscreened_plasma_energy_over_polarisations_eV": 2.42, "polarisation_of_plasmon_and_onset": "across c", "lowest_plasmon_eV": null, "interband_onset_eV": null, "reflectance_percent": {"450 nm": 60, "550 nm": 68, "633 nm": 65, "650 nm": 64}, "permittivity_at_633_nm": {"ε1": -2.8, "ε2": 38}, "interband_ε2": {"0.5 eV": 37, "0.75 eV": 50, "1 eV": 44, "1.25 eV": 52, "1.5 eV": 50, "2 eV": 38, "3 eV": 17, "5 eV": 5.7}, "plasmonic_quality_−ε1/ε2_at_633_nm": 0.07, "colour_CIELAB": {"L*": 85, "a*": -3, "b*": 6, "C*": 6}, "sunlight_absorbed_by_an_opaque_piece_percent": 36, "daylight_through_a_10_nm_film_percent": 13, "width_of_hyperbolic_range_eV": 0.0, "absorption_of_a_small_sphere_in_water_um2_per_um3": {"400 to 700 nm": 11, "700 to 1350 nm": 2.8}, "mean_interband_ε2_from_800_to_2500_nm": 48}, "structure": {"cell": {"a": 3.969, "c": 11.877}, "sites": [["Ti", "1a", 0, 0, 0], ["Pd", "1c", 0.5, 0.5, 0], ["Pd", "2e", 0, 0.5, 0.5], ["Pd", "2h", 0.5, 0.5, 0.3301], ["Pd", "4i", 0, 0.5, 0.158], ["Sn", "2g", 0, 0, 0.3305]], "relaxed_in": "r²SCAN", "starting_structure": "a calculated one from the Alexandria database"}, "ground_state": {"method": "r²SCAN", "program": "dft", "energy_above_hull_meV_per_atom": 0, "magnetic_order": "none"}, "notes_on_the_results": {"notes": ["The free electrons' plasma energy is 2.66 eV (2.8 across c and 2.4 along c). The plasmon is given for light polarised across c, where the crystal conducts best. That polarisation's ε₁ first rises through zero at 0.32 eV, but with an ε₂ of 48 that is too damped to count as a plasmon. That polarisation has no plasmon up to 24 eV.", "Up to 8 eV, the mean ε₂ of the transitions between bands has a local peak of 52 at 1.4 eV. For light polarised across c, the ε₂ of the transitions between bands is already over 1 at 0.3 eV, the lowest energy that is looked at, so no onset is given.", "The absorption of a small sphere of it in water has no strong, clear peak between 0.5 and 5 eV, but rises to 84 μm² per μm³ by 5 eV. The sphere's plasmon needs ε₁ near −3.5 and a small ε₂.", "From 1.60 eV to 1.93 eV, ε₁ is negative for one polarisation and positive for another. But to count as hyperbolic it has to be larger in size than ε₂ in both, and no such range is 0.05 eV wide. Within that stretch it comes nearest at 1.72 eV, where ε is −2.2 + 40i across c and 3.1 + 35i along c."]}, "run_times": {"this_property": ["r²SCAN single point with independent-particle optics (12 atoms, 324 k-points, 162-point k-mesh for the optics, 210 bands, k·p interpolation between the k-points): 3.0 min on 4 vCPUs (AMD EPYC)."]}}